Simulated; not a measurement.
{"material": "amorphous Mg₀.₈Si₀.₂O₀.₈₇N₀.₂₂ on 4H-SiC", "family": "amorphous insulators on GaN and silicon carbide", "design": {"channel": "4H-SiC", "host": "Mg", "guest": "Si", "share": 0.2, "nitrogen": 0.2}, "what": "one periodic stack of amorphous Mg₀.₈Si₀.₂O₀.₈₇N₀.₂₂ and 4H-SiC(0001), with two interfaces", "formula": "Mg48C120H24N16O60Si132", "method": "Quenched from the melt with the learned potential PET-MAD, and partly relaxed in r²SCAN with the channel's inner planes held. The barriers use this stack's line-up, HSE06 edges for the channel, and dielectric-dependent PBE0 edges for the vibrating glass. The channel is two mirrored halves, whose backs are capped with hydrogen and face each other across a gap.", "check_against_measurements": {"summary": "Barriers for holes were compared with 18 photoemission values from three groups, mostly of simple oxides on GaN. A change of insulator within one group's values was 0.63 eV off, against 1.03 eV for predicting no change, but among the metal oxides alone it was hardly better than predicting no change. Barriers for electrons failed the same check (1.6 eV off, no better than no change), and oxynitrides, the interface's own dipole and the other properties are unchecked.", "properties": {"barrier for holes": {"bar": "missed, with an error in a change of 0.63 eV, where 0.5 was allowed and predicting no change gives 1.03", "least_change_taken_as_resolved": "0.65 eV"}}, "failed": {"barrier for electrons": "an error in a change of 1.63 eV, against a bar of 0.50 and 1.60 for predicting no change"}}, "known_limit": "Against 12 measured cases on GaN and SiC, ten of this method's conduction edges were within about 0.8 eV, as often high as low. MgO's was about 3 eV too low, and that of an oxide of Al and Ti 1.5 eV too high. So a change in the barrier for electrons between insulators was no better than predicting none.", "caveats": ["By our own rule, a cell is partly crystallised if its cations' strongest Bragg peak is over half a perfect crystal's. Glassy ones have 0.15 to 0.4 of it, and some lie between.", "The hybrid's gaps of these glasses can miss those of real films by about 2 eV either way. Silica's is 9.9 eV against a measured 8.9 (Afanas'ev and Stesmans, 2000), and MgO's barriers on GaN are 2.3 eV for holes and 0.1 for electrons, against a measured 1.2 and 2.8 (Supardan and colleagues, 2019)."], "why_null": "On GaN, this method put the conduction edge about 3 eV too low for MgO, and 1.5 eV too high for an oxide of Al and Ti, so it gives no barrier for electrons for insulators like those.", "quench_ps": 13.8, "partly_crystallised": false, "strongest_bragg_peak_of_the_cations": 0.329, "barriers_ev": {"electrons": null, "holes": 1.013}, "r2scan_gap_at_one_k_point_ev": 1.586, "largest_force_left_ev_angstrom": 0.02, "structure_from_learned_potential": {"lattice_angstrom": [[9.228, 5.328, 0.0], [-9.228, 5.328, 0.0], [0.0, 0.0, 45.743]], "sites_fractional": [["Si", 0.9992, 0.5022, 0.6007], ["Si", 0.1667, 0.8361, 0.5979], ["Si", 0.9959, 0.0004, 0.5989], ["Si", 0.1655, 0.3357, 0.5978], ["Si", 0.3325, 0.6672, 0.5971], ["Si", 0.3326, 0.1696, 0.5997], ["Si", 0.4984, 0.5047, 0.599], ["Si", 0.6641, 0.8342, 0.5976], ["Si", 0.4989, 0.0012, 0.5983], ["Si", 0.669, 0.3363, 0.596], ["Si", 0.8304, 0.6677, 0.6014], ["Si", 0.8259, 0.1682, 0.601], ["C", 0.1651, 0.6669, 0.5856], ["C", 0.3326, 0.0036, 0.5852], ["C", 0.1652, 0.1681, 0.586], ["C", 0.3313, 0.5007, 0.5844], ["C", 0.4967, 0.8335, 0.5846], ["C", 0.4991, 0.3363, 0.5857], ["C", 0.6654, 0.6674, 0.5851], ["C", 0.8317, 0.0041, 0.5858], ["C", 0.665, 0.1675, 0.5841], ["C", 0.836, 0.504, 0.5856], ["C", 0.9982, 0.8349, 0.5857], ["C", 0.9968, 0.334, 0.5869], ["Si", 0.1659, 0.6663, 0.5439], ["Si", 0.3333, 0.001, 0.5439], ["Si", 0.1664, 0.1666, 0.5441], ["Si", 0.3333, 0.5003, 0.5434], ["Si", 0.4992, 0.8332, 0.5435], ["Si", 0.4997, 0.3338, 0.544], ["Si", 0.6668, 0.6665, 0.5441], ["Si", 0.8332, 0.0011, 0.5442], ["Si", 0.6668, 0.1665, 0.5435], ["Si", 0.8344, 0.5013, 0.5441], ["Si", 0.9991, 0.8334, 0.5443], ["Si", 0.9988, 0.3332, 0.5445], ["C", 0.1667, 0.5, 0.5304], ["C", 0.3333, 0.8333, 0.5304], ["C", 0.1667, 1.0, 0.5304], ["C", 0.3333, 0.3333, 0.5304], ["C", 0.5, 0.6667, 0.5304], ["C", 0.5, 0.1667, 0.5304], ["C", 0.6667, 0.5, 0.5304], ["C", 0.8333, 0.8333, 0.5304], ["C", 0.6667, 1.0, 0.5304], ["C", 0.8333, 0.3333, 0.5304], ["C", 0.0, 0.6667, 0.5304], ["C", 0.0, 0.1667, 0.5304], ["Si", 0.1667, 0.5, 0.489], ["Si", 0.3333, 0.8333, 0.489], ["Si", 0.1667, 1.0, 0.489], ["Si", 0.3333, 0.3333, 0.489], ["Si", 0.5, 0.6667, 0.489], ["Si", 0.5, 0.1667, 0.489], ["Si", 0.6667, 0.5, 0.489], ["Si", 0.8333, 0.8333, 0.489], ["Si", 0.6667, 1.0, 0.489], ["Si", 0.8333, 0.3333, 0.489], ["Si", 0.0, 0.6667, 0.489], ["Si", 0.0, 0.1667, 0.489], ["C", 0.1667, 0.6667, 0.4752], ["C", 0.3333, 0.0, 0.4752], ["C", 0.1667, 0.1667, 0.4752], ["C", 0.3333, 0.5, 0.4752], ["C", 0.5, 0.8333, 0.4752], ["C", 0.5, 0.3333, 0.4752], ["C", 0.6667, 0.6667, 0.4752], ["C", 0.8333, 0.0, 0.4752], ["C", 0.6667, 0.1667, 0.4752], ["C", 0.8333, 0.5, 0.4752], ["C", 0.0, 0.8333, 0.4752], ["C", 0.0, 0.3333, 0.4752], ["Si", 0.1667, 0.6667, 0.4339], ["Si", 0.3333, 0.0, 0.4339], ["Si", 0.1667, 0.1667, 0.4339], ["Si", 0.3333, 0.5, 0.4339], ["Si", 0.5, 0.8333, 0.4339], ["Si", 0.5, 0.3333, 0.4339], ["Si", 0.6667, 0.6667, 0.4339], ["Si", 0.8333, 0.0, 0.4339], ["Si", 0.6667, 0.1667, 0.4339], ["Si", 0.8333, 0.5, 0.4339], ["Si", 0.0, 0.8333, 0.4339], ["Si", 0.0, 0.3333, 0.4339], ["C", 1.0, 0.5, 0.4203], ["C", 0.1667, 0.8333, 0.4203], ["C", 0.0, 0.0, 0.4203], ["C", 0.1667, 0.3333, 0.4203], ["C", 0.3333, 0.6667, 0.4203], ["C", 0.3333, 0.1667, 0.4203], ["C", 0.5, 0.5, 0.4203], ["C", 0.6667, 0.8333, 0.4203], ["C", 0.5, 1.0, 0.4203], ["C", 0.6667, 0.3333, 0.4203], ["C", 0.8333, 0.6667, 0.4203], ["C", 0.8333, 0.1667, 0.4203], ["Si", 1.0, 0.5, 0.3789], ["Si", 0.1667, 0.8333, 0.3789], ["Si", 0.0, 0.0, 0.3789], ["Si", 0.1667, 0.3333, 0.3789], ["Si", 0.3333, 0.6667, 0.3789], ["Si", 0.3333, 0.1667, 0.3789], ["Si", 0.5, 0.5, 0.3789], ["Si", 0.6667, 0.8333, 0.3789], ["Si", 0.5, 1.0, 0.3789], ["Si", 0.6667, 0.3333, 0.3789], ["Si", 0.8333, 0.6667, 0.3789], ["Si", 0.8333, 0.1667, 0.3789], ["C", 0.1667, 0.6667, 0.3651], ["C", 0.3333, 0.0, 0.3651], ["C", 0.1667, 0.1667, 0.3651], ["C", 0.3333, 0.5, 0.3651], ["C", 0.5, 0.8333, 0.3651], ["C", 0.5, 0.3333, 0.3651], ["C", 0.6667, 0.6667, 0.3651], ["C", 0.8333, 0.0, 0.3651], ["C", 0.6667, 0.1667, 0.3651], ["C", 0.8333, 0.5, 0.3651], ["C", 0.0, 0.8333, 0.3651], ["C", 0.0, 0.3333, 0.3651], ["H", 0.1667, 0.6667, 0.3417], ["H", 0.3333, 0.0, 0.3417], ["H", 0.1667, 0.1667, 0.3417], ["H", 0.3333, 0.5, 0.3417], ["H", 0.5, 0.8333, 0.3417], ["H", 0.5, 0.3333, 0.3417], ["H", 0.6667, 0.6667, 0.3417], ["H", 0.8333, 0.0, 0.3417], ["H", 0.6667, 0.1667, 0.3417], ["H", 0.8333, 0.5, 0.3417], ["H", 0.0, 0.8333, 0.3417], ["H", 0.0, 0.3333, 0.3417], ["Si", 0.0018, 0.5018, 0.9995], ["Si", 0.169, 0.8342, 0.9988], ["Si", 0.9979, 0.9962, 0.9991], ["Si", 0.1694, 0.3336, 0.9993], ["Si", 0.3322, 0.6651, 0.9996], ["Si", 0.3453, 0.1694, 0.9979], ["Si", 0.5025, 0.5052, 0.9994], ["Si", 0.6688, 0.8338, 0.0011], ["Si", 0.4999, 0.9997, 0.9998], ["Si", 0.6696, 0.3404, 0.9988], ["Si", 0.8363, 0.6741, 0.9997], ["Si", 0.8294, 0.1656, 0.0008], ["C", 0.1671, 0.6675, 0.0136], ["C", 0.3346, 0.0008, 0.0131], ["C", 0.1701, 0.1645, 0.0107], ["C", 0.332, 0.4993, 0.0139], ["C", 0.5014, 0.833, 0.0133], ["C", 0.5024, 0.3361, 0.0135], ["C", 0.6708, 0.6704, 0.0143], ["C", 0.8351, 0.0012, 0.0138], ["C", 0.6657, 0.1693, 0.0135], ["C", 0.8364, 0.5056, 0.0127], ["C", 0.0029, 0.8356, 0.0133], ["C", 0.0005, 0.3329, 0.0128], ["Si", 0.1666, 0.6667, 0.0548], ["Si", 0.3336, 0.0005, 0.0547], ["Si", 0.1678, 0.1662, 0.0542], ["Si", 0.3327, 0.4997, 0.0549], ["Si", 0.5001, 0.833, 0.055], ["Si", 0.5001, 0.3333, 0.0547], ["Si", 0.6675, 0.6671, 0.0553], ["Si", 0.8337, 0.0001, 0.0553], ["Si", 0.6661, 0.1673, 0.0549], ["Si", 0.8337, 0.5012, 0.0547], ["Si", 0.0005, 0.8337, 0.0549], ["Si", 0.0005, 0.3337, 0.0548], ["C", 0.1667, 0.5, 0.0687], ["C", 0.3333, 0.8333, 0.0687], ["C", 0.1667, 1.0, 0.0687], ["C", 0.3333, 0.3333, 0.0687], ["C", 0.5, 0.6667, 0.0687], ["C", 0.5, 0.1667, 0.0687], ["C", 0.6667, 0.5, 0.0687], ["C", 0.8333, 0.8333, 0.0687], ["C", 0.6667, 1.0, 0.0687], ["C", 0.8333, 0.3333, 0.0687], ["C", 0.0, 0.6667, 0.0687], ["C", 0.0, 0.1667, 0.0687], ["Si", 0.1667, 0.5, 0.1101], ["Si", 0.3333, 0.8333, 0.1101], ["Si", 0.1667, 1.0, 0.1101], ["Si", 0.3333, 0.3333, 0.1101], ["Si", 0.5, 0.6667, 0.1101], ["Si", 0.5, 0.1667, 0.1101], ["Si", 0.6667, 0.5, 0.1101], ["Si", 0.8333, 0.8333, 0.1101], ["Si", 0.6667, 1.0, 0.1101], ["Si", 0.8333, 0.3333, 0.1101], ["Si", 0.0, 0.6667, 0.1101], ["Si", 0.0, 0.1667, 0.1101], ["C", 0.1667, 0.6667, 0.1239], ["C", 0.3333, 0.0, 0.1239], ["C", 0.1667, 0.1667, 0.1239], ["C", 0.3333, 0.5, 0.1239], ["C", 0.5, 0.8333, 0.1239], ["C", 0.5, 0.3333, 0.1239], ["C", 0.6667, 0.6667, 0.1239], ["C", 0.8333, 0.0, 0.1239], ["C", 0.6667, 0.1667, 0.1239], ["C", 0.8333, 0.5, 0.1239], ["C", 0.0, 0.8333, 0.1239], ["C", 0.0, 0.3333, 0.1239], ["Si", 0.1667, 0.6667, 0.1651], ["Si", 0.3333, 0.0, 0.1651], ["Si", 0.1667, 0.1667, 0.1651], ["Si", 0.3333, 0.5, 0.1651], ["Si", 0.5, 0.8333, 0.1651], ["Si", 0.5, 0.3333, 0.1651], ["Si", 0.6667, 0.6667, 0.1651], ["Si", 0.8333, 0.0, 0.1651], ["Si", 0.6667, 0.1667, 0.1651], ["Si", 0.8333, 0.5, 0.1651], ["Si", 0.0, 0.8333, 0.1651], ["Si", 0.0, 0.3333, 0.1651], ["C", 1.0, 0.5, 0.1788], ["C", 0.1667, 0.8333, 0.1788], ["C", 0.0, 0.0, 0.1788], ["C", 0.1667, 0.3333, 0.1788], ["C", 0.3333, 0.6667, 0.1788], ["C", 0.3333, 0.1667, 0.1788], ["C", 0.5, 0.5, 0.1788], ["C", 0.6667, 0.8333, 0.1788], ["C", 0.5, 1.0, 0.1788], ["C", 0.6667, 0.3333, 0.1788], ["C", 0.8333, 0.6667, 0.1788], ["C", 0.8333, 0.1667, 0.1788], ["Si", 1.0, 0.5, 0.2202], ["Si", 0.1667, 0.8333, 0.2202], ["Si", 0.0, 0.0, 0.2202], ["Si", 0.1667, 0.3333, 0.2202], ["Si", 0.3333, 0.6667, 0.2202], ["Si", 0.3333, 0.1667, 0.2202], ["Si", 0.5, 0.5, 0.2202], ["Si", 0.6667, 0.8333, 0.2202], ["Si", 0.5, 1.0, 0.2202], ["Si", 0.6667, 0.3333, 0.2202], ["Si", 0.8333, 0.6667, 0.2202], ["Si", 0.8333, 0.1667, 0.2202], ["C", 0.1667, 0.6667, 0.234], ["C", 0.3333, 0.0, 0.234], ["C", 0.1667, 0.1667, 0.234], ["C", 0.3333, 0.5, 0.234], ["C", 0.5, 0.8333, 0.234], ["C", 0.5, 0.3333, 0.234], ["C", 0.6667, 0.6667, 0.234], ["C", 0.8333, 0.0, 0.234], ["C", 0.6667, 0.1667, 0.234], ["C", 0.8333, 0.5, 0.234], ["C", 0.0, 0.8333, 0.234], ["C", 0.0, 0.3333, 0.234], ["H", 0.1667, 0.6667, 0.2574], ["H", 0.3333, 0.0, 0.2574], ["H", 0.1667, 0.1667, 0.2574], ["H", 0.3333, 0.5, 0.2574], ["H", 0.5, 0.8333, 0.2574], ["H", 0.5, 0.3333, 0.2574], ["H", 0.6667, 0.6667, 0.2574], ["H", 0.8333, 0.0, 0.2574], ["H", 0.6667, 0.1667, 0.2574], ["H", 0.8333, 0.5, 0.2574], ["H", 0.0, 0.8333, 0.2574], ["H", 0.0, 0.3333, 0.2574], ["N", 0.0246, 0.0931, 0.8455], ["Mg", 0.2859, 0.1343, 0.7479], ["N", 0.8063, 0.1747, 0.6394], ["Mg", 0.3408, 0.6603, 0.8868], ["O", 0.3095, 0.2166, 0.8195], ["O", 0.9989, 0.1628, 0.6826], ["N", 0.8277, 0.6664, 0.6381], ["Mg", 0.6066, 0.662, 0.8314], ["Mg", 0.1516, 0.4668, 0.833], ["Mg", 0.489, 0.9159, 0.837], ["O", 0.6733, 0.9786, 0.7531], ["Mg", 0.0187, 0.668, 0.9409], ["Si", 0.8581, 0.3926, 0.823], ["Mg", 0.6125, 0.6441, 0.7666], ["O", 0.3996, 0.0811, 0.7734], ["Mg", 0.671, 0.5317, 0.9414], ["Mg", 0.9753, 0.9326, 0.7658], ["Mg", 0.3341, 0.8437, 0.9379], ["Mg", 0.7804, 0.6413, 0.8775], ["N", 0.9003, 0.5386, 0.7462], ["O", 0.8009, 0.7771, 0.7439], ["Mg", 0.5027, 0.8451, 0.6616], ["N", 0.9814, 0.3153, 0.9117], ["O", 0.7362, 0.0559, 0.8677], ["Mg", 0.9849, 0.1695, 0.9431], ["Mg", 0.6681, 0.8367, 0.7256], ["Mg", 0.6105, 0.1545, 0.7752], ["O", 0.4942, 0.6431, 0.7341], ["Si", 0.6874, 0.9336, 0.7864], ["O", 0.7266, 0.72, 0.9161], ["Mg", 0.0088, 0.8379, 0.6539], ["N", 0.5078, 0.0101, 0.6354], ["O", 0.7029, 0.3239, 0.8037], ["O", 0.9604, 0.3205, 0.7454], ["Mg", 0.354, 0.6749, 0.7865], ["O", 0.1668, 0.3246, 0.9626], ["Si", 0.5346, 0.2394, 0.9398], ["O", 0.0537, 0.8986, 0.8042], ["O", 0.97, 0.9807, 0.9621], ["Si", 0.3277, 0.4994, 0.651], ["O", 0.3326, 0.1777, 0.6362], ["Mg", 0.6454, 0.0067, 0.9386], ["Mg", 0.8298, 0.1037, 0.8301], ["Mg", 0.6555, 0.8614, 0.8862], ["Si", 0.9453, 0.9318, 0.8254], ["Si", 0.1689, 0.8567, 0.7025], ["Mg", 0.2833, 0.8734, 0.765], ["Mg", 0.0269, 0.2098, 0.7229], ["N", 0.6776, 0.3532, 0.9613], ["Mg", 0.1219, 0.7379, 0.8275], ["N", 0.4671, 0.094, 0.8516], ["O", 0.6691, 0.8497, 0.6844], ["O", 0.839, 0.9858, 0.9187], ["O", 0.5896, 0.5026, 0.8581], ["O", 0.8992, 0.3974, 0.6934], ["Mg", 0.1532, 0.1489, 0.6615], ["O", 0.0065, 0.7229, 0.6899], ["O", 0.8447, 0.7, 0.962], ["O", 0.8232, 0.7943, 0.8452], ["O", 0.9935, 0.0022, 0.6353], ["Si", 0.8667, 0.3883, 0.7292], ["Mg", 0.4569, 0.4771, 0.7106], ["Mg", 0.9305, 0.1414, 0.8855], ["Mg", 0.6538, 0.1849, 0.8758], ["O", 0.5044, 0.7496, 0.8554], ["Mg", 0.315, 0.0329, 0.8151], ["O", 0.1753, 0.9917, 0.6815], ["O", 0.2501, 0.6892, 0.7524], ["O", 0.3489, 0.5048, 0.9121], ["O", 0.328, 0.6653, 0.9641], ["O", 0.6584, 0.8361, 0.6328], ["O", 0.179, 0.353, 0.6351], ["O", 0.9311, 0.629, 0.8998], ["O", 0.2816, 0.1761, 0.8763], ["O", 0.3136, 0.8286, 0.8066], ["Mg", 0.06, 0.266, 0.7836], ["O", 0.6811, 0.84, 0.9637], ["O", 0.8185, 0.1559, 0.9647], ["Mg", 0.4177, 0.4091, 0.8835], ["O", 0.6711, 0.3277, 0.6325], ["O", 0.3762, 0.1825, 0.9605], ["N", 0.3, 0.8191, 0.6893], ["O", 0.4938, 0.9948, 0.9643], ["O", 0.9431, 0.2987, 0.8164], ["Mg", 0.8418, 0.5178, 0.6656], ["Si", 0.817, 0.8501, 0.9422], ["Mg", 0.9867, 0.3271, 0.6636], ["O", 0.5065, 0.8304, 0.9153], ["Mg", 0.1721, 0.6782, 0.6576], ["N", 0.9659, 0.5582, 0.8095], ["O", 0.1672, 0.8296, 0.9634], ["O", 0.2462, 0.3762, 0.8541], ["Mg", 0.9882, 0.4792, 0.8863], ["N", 0.2988, 0.4975, 0.6862], ["Si", 0.5856, 0.3053, 0.7076], ["Mg", 0.3532, 0.015, 0.6614], ["O", 0.4282, 0.2783, 0.7207], ["O", 0.6228, 0.5325, 0.797], ["Si", 0.2071, 0.2111, 0.8469], ["Si", 0.3216, 0.0398, 0.8738], ["Si", 0.6447, 0.1693, 0.6497], ["O", 0.301, 0.9569, 0.9045], ["Mg", 0.8431, 0.6487, 0.7205], ["N", 0.5088, 0.5216, 0.9637], ["Mg", 0.3517, 0.3599, 0.9425], ["Mg", 0.4871, 0.6682, 0.9406], ["Mg", 0.6636, 0.6801, 0.658], ["O", 0.1843, 0.6619, 0.9162], ["O", 0.1062, 0.1474, 0.7537], ["O", 0.0074, 0.5061, 0.6375], ["Mg", 0.139, 0.7678, 0.8875], ["O", 0.9978, 0.4974, 0.9632], ["O", 0.8174, 0.3688, 0.8578], ["O", 0.5665, 0.7612, 0.7931], ["O", 0.5066, 0.3449, 0.9172], ["O", 0.1608, 0.6181, 0.8594], ["Mg", 0.798, 0.5304, 0.7847], ["N", 0.8561, 0.976, 0.7977], ["O", 0.1642, 0.9103, 0.7358], ["Mg", 0.5206, 0.35, 0.6544], ["O", 0.6821, 0.2736, 0.7329], ["N", 0.5569, 0.1889, 0.679], ["O", 0.329, 0.651, 0.635], ["Mg", 0.3253, 0.6607, 0.7168], ["O", 0.6154, 0.1705, 0.9192], ["O", 0.1734, 0.8358, 0.6337], ["N", 0.4794, 0.5049, 0.637], ["O", 0.1828, 0.9078, 0.8545], ["O", 0.2006, 0.4745, 0.7916], ["Mg", 0.1654, 0.4883, 0.9361], ["Mg", 0.0667, 0.5409, 0.7712], ["Mg", 0.8353, 0.3219, 0.9416], ["O", 0.6415, 0.0323, 0.8063], ["Mg", 0.8255, 0.0069, 0.6596], ["Mg", 0.541, 0.3567, 0.8249], ["N", 0.6556, 0.4814, 0.6926]]}, "structure_after_r2scan": {"lattice_angstrom": [[9.228, 5.328, 0.0], [-9.228, 5.328, 0.0], [0.0, 0.0, 45.743]], "sites_fractional": [["Si", 0.9988, 0.5004, 0.601], ["Si", 0.1668, 0.8345, 0.5983], ["Si", 0.9959, 0.9985, 0.5992], ["Si", 0.1649, 0.3339, 0.5981], ["Si", 0.3321, 0.6651, 0.5974], ["Si", 0.332, 0.1675, 0.6], ["Si", 0.4979, 0.5026, 0.5994], ["Si", 0.6638, 0.8325, 0.5979], ["Si", 0.4985, 0.9991, 0.5985], ["Si", 0.6683, 0.3343, 0.5964], ["Si", 0.83, 0.6658, 0.6018], ["Si", 0.8255, 0.1664, 0.6013], ["C", 0.165, 0.6655, 0.5858], ["C", 0.3323, 0.0019, 0.5854], ["C", 0.1649, 0.1667, 0.5862], ["C", 0.3307, 0.4989, 0.5846], ["C", 0.4964, 0.8317, 0.5847], ["C", 0.499, 0.3346, 0.586], ["C", 0.6651, 0.6661, 0.5853], ["C", 0.8315, 0.0024, 0.586], ["C", 0.6646, 0.1661, 0.5843], ["C", 0.835, 0.5019, 0.5858], ["C", 0.9982, 0.8332, 0.5859], ["C", 0.9966, 0.3323, 0.587], ["Si", 0.1659, 0.666, 0.5441], ["Si", 0.3332, 0.0008, 0.5441], ["Si", 0.1663, 0.1662, 0.5442], ["Si", 0.3332, 0.5, 0.5435], ["Si", 0.4991, 0.8328, 0.5437], ["Si", 0.4996, 0.3335, 0.5442], ["Si", 0.6667, 0.6662, 0.5443], ["Si", 0.8332, 0.0009, 0.5444], ["Si", 0.6667, 0.1662, 0.5436], ["Si", 0.8344, 0.501, 0.5444], ["Si", 0.9991, 0.833, 0.5445], ["Si", 0.9986, 0.3328, 0.5446], ["C", 0.1667, 0.5, 0.5304], ["C", 0.3333, 0.8333, 0.5304], ["C", 0.1667, 1.0, 0.5304], ["C", 0.3333, 0.3333, 0.5304], ["C", 0.5, 0.6667, 0.5304], ["C", 0.5, 0.1667, 0.5304], ["C", 0.6667, 0.5, 0.5304], ["C", 0.8333, 0.8333, 0.5304], ["C", 0.6667, 1.0, 0.5304], ["C", 0.8333, 0.3333, 0.5304], ["C", 0.0, 0.6667, 0.5304], ["C", 0.0, 0.1667, 0.5304], ["Si", 0.1667, 0.5, 0.489], ["Si", 0.3333, 0.8333, 0.489], ["Si", 0.1667, 1.0, 0.489], ["Si", 0.3333, 0.3333, 0.489], ["Si", 0.5, 0.6667, 0.489], ["Si", 0.5, 0.1667, 0.489], ["Si", 0.6667, 0.5, 0.489], ["Si", 0.8333, 0.8333, 0.489], ["Si", 0.6667, 1.0, 0.489], ["Si", 0.8333, 0.3333, 0.489], ["Si", 0.0, 0.6667, 0.489], ["Si", 0.0, 0.1667, 0.489], ["C", 0.1667, 0.6667, 0.4752], ["C", 0.3333, 0.0, 0.4752], ["C", 0.1667, 0.1667, 0.4752], ["C", 0.3333, 0.5, 0.4752], ["C", 0.5, 0.8333, 0.4752], ["C", 0.5, 0.3333, 0.4752], ["C", 0.6667, 0.6667, 0.4752], ["C", 0.8333, 0.0, 0.4752], ["C", 0.6667, 0.1667, 0.4752], ["C", 0.8333, 0.5, 0.4752], ["C", 0.0, 0.8333, 0.4752], ["C", 0.0, 0.3333, 0.4752], ["Si", 0.1667, 0.6667, 0.4339], ["Si", 0.3333, 0.0, 0.4339], ["Si", 0.1667, 0.1667, 0.4339], ["Si", 0.3333, 0.5, 0.4339], ["Si", 0.5, 0.8333, 0.4339], ["Si", 0.5, 0.3333, 0.4339], ["Si", 0.6667, 0.6667, 0.4339], ["Si", 0.8333, 0.0, 0.4339], ["Si", 0.6667, 0.1667, 0.4339], ["Si", 0.8333, 0.5, 0.4339], ["Si", 0.0, 0.8333, 0.4339], ["Si", 0.0, 0.3333, 0.4339], ["C", 1.0, 0.5, 0.4203], ["C", 0.1667, 0.8333, 0.4203], ["C", 0.0, 0.0, 0.4203], ["C", 0.1667, 0.3333, 0.4203], ["C", 0.3333, 0.6667, 0.4203], ["C", 0.3333, 0.1667, 0.4203], ["C", 0.5, 0.5, 0.4203], ["C", 0.6667, 0.8333, 0.4203], ["C", 0.5, 1.0, 0.4203], ["C", 0.6667, 0.3333, 0.4203], ["C", 0.8333, 0.6667, 0.4203], ["C", 0.8333, 0.1667, 0.4203], ["Si", 1.0, 0.5, 0.3789], ["Si", 0.1667, 0.8333, 0.3789], ["Si", 0.0, 0.0, 0.3789], ["Si", 0.1667, 0.3333, 0.3789], ["Si", 0.3333, 0.6667, 0.3789], ["Si", 0.3333, 0.1667, 0.3789], ["Si", 0.5, 0.5, 0.3789], ["Si", 0.6667, 0.8333, 0.3789], ["Si", 0.5, 1.0, 0.3789], ["Si", 0.6667, 0.3333, 0.3789], ["Si", 0.8333, 0.6667, 0.3789], ["Si", 0.8333, 0.1667, 0.3789], ["C", 0.1667, 0.6667, 0.3651], ["C", 0.3333, 0.0, 0.3651], ["C", 0.1667, 0.1667, 0.3651], ["C", 0.3333, 0.5, 0.3651], ["C", 0.5, 0.8333, 0.3651], ["C", 0.5, 0.3333, 0.3651], ["C", 0.6667, 0.6667, 0.3651], ["C", 0.8333, 0.0, 0.3651], ["C", 0.6667, 0.1667, 0.3651], ["C", 0.8333, 0.5, 0.3651], ["C", 0.0, 0.8333, 0.3651], ["C", 0.0, 0.3333, 0.3651], ["H", 0.1667, 0.6667, 0.3417], ["H", 0.3333, 0.0, 0.3417], ["H", 0.1667, 0.1667, 0.3417], ["H", 0.3333, 0.5, 0.3417], ["H", 0.5, 0.8333, 0.3417], ["H", 0.5, 0.3333, 0.3417], ["H", 0.6667, 0.6667, 0.3417], ["H", 0.8333, 0.0, 0.3417], ["H", 0.6667, 0.1667, 0.3417], ["H", 0.8333, 0.5, 0.3417], ["H", 0.0, 0.8333, 0.3417], ["H", 0.0, 0.3333, 0.3417], ["Si", 0.0015, 0.4995, 0.9998], ["Si", 0.1687, 0.8321, 0.9992], ["Si", 0.998, 0.9946, 0.9997], ["Si", 0.1692, 0.3317, 0.9997], ["Si", 0.3321, 0.6632, 1.0], ["Si", 0.3448, 0.1672, 0.9984], ["Si", 0.5023, 0.5031, 0.9998], ["Si", 0.6686, 0.832, 0.0015], ["Si", 0.4996, 0.9975, 0.0001], ["Si", 0.669, 0.3376, 0.9992], ["Si", 0.836, 0.6724, 0.0001], ["Si", 0.8293, 0.1636, 0.0011], ["C", 0.167, 0.6656, 0.0138], ["C", 0.3344, 0.9989, 0.0133], ["C", 0.17, 0.163, 0.0111], ["C", 0.332, 0.4976, 0.0142], ["C", 0.5013, 0.8313, 0.0135], ["C", 0.5021, 0.3342, 0.0139], ["C", 0.6705, 0.6687, 0.0146], ["C", 0.8348, 0.9997, 0.0142], ["C", 0.6656, 0.1673, 0.0137], ["C", 0.8361, 0.5038, 0.0129], ["C", 0.0028, 0.834, 0.0136], ["C", 0.0003, 0.331, 0.0131], ["Si", 0.1665, 0.6663, 0.0548], ["Si", 0.3335, 0.0001, 0.0547], ["Si", 0.1678, 0.1658, 0.0541], ["Si", 0.3326, 0.4993, 0.0549], ["Si", 0.5001, 0.8327, 0.0549], ["Si", 0.5001, 0.3331, 0.0547], ["Si", 0.6674, 0.6668, 0.0553], ["Si", 0.8335, 0.9997, 0.0553], ["Si", 0.6659, 0.1669, 0.0549], ["Si", 0.8336, 0.501, 0.0546], ["Si", 0.0004, 0.8333, 0.0549], ["Si", 0.0004, 0.3334, 0.0547], ["C", 0.1667, 0.5, 0.0687], ["C", 0.3333, 0.8333, 0.0687], ["C", 0.1667, 1.0, 0.0687], ["C", 0.3333, 0.3333, 0.0687], ["C", 0.5, 0.6667, 0.0687], ["C", 0.5, 0.1667, 0.0687], ["C", 0.6667, 0.5, 0.0687], ["C", 0.8333, 0.8333, 0.0687], ["C", 0.6667, 1.0, 0.0687], ["C", 0.8333, 0.3333, 0.0687], ["C", 0.0, 0.6667, 0.0687], ["C", 0.0, 0.1667, 0.0687], ["Si", 0.1667, 0.5, 0.1101], ["Si", 0.3333, 0.8333, 0.1101], ["Si", 0.1667, 1.0, 0.1101], ["Si", 0.3333, 0.3333, 0.1101], ["Si", 0.5, 0.6667, 0.1101], ["Si", 0.5, 0.1667, 0.1101], ["Si", 0.6667, 0.5, 0.1101], ["Si", 0.8333, 0.8333, 0.1101], ["Si", 0.6667, 1.0, 0.1101], ["Si", 0.8333, 0.3333, 0.1101], ["Si", 0.0, 0.6667, 0.1101], ["Si", 0.0, 0.1667, 0.1101], ["C", 0.1667, 0.6667, 0.1239], ["C", 0.3333, 0.0, 0.1239], ["C", 0.1667, 0.1667, 0.1239], ["C", 0.3333, 0.5, 0.1239], ["C", 0.5, 0.8333, 0.1239], ["C", 0.5, 0.3333, 0.1239], ["C", 0.6667, 0.6667, 0.1239], ["C", 0.8333, 0.0, 0.1239], ["C", 0.6667, 0.1667, 0.1239], ["C", 0.8333, 0.5, 0.1239], ["C", 0.0, 0.8333, 0.1239], ["C", 0.0, 0.3333, 0.1239], ["Si", 0.1667, 0.6667, 0.1651], ["Si", 0.3333, 0.0, 0.1651], ["Si", 0.1667, 0.1667, 0.1651], ["Si", 0.3333, 0.5, 0.1651], ["Si", 0.5, 0.8333, 0.1651], ["Si", 0.5, 0.3333, 0.1651], ["Si", 0.6667, 0.6667, 0.1651], ["Si", 0.8333, 0.0, 0.1651], ["Si", 0.6667, 0.1667, 0.1651], ["Si", 0.8333, 0.5, 0.1651], ["Si", 0.0, 0.8333, 0.1651], ["Si", 0.0, 0.3333, 0.1651], ["C", 1.0, 0.5, 0.1788], ["C", 0.1667, 0.8333, 0.1788], ["C", 0.0, 0.0, 0.1788], ["C", 0.1667, 0.3333, 0.1788], ["C", 0.3333, 0.6667, 0.1788], ["C", 0.3333, 0.1667, 0.1788], ["C", 0.5, 0.5, 0.1788], ["C", 0.6667, 0.8333, 0.1788], ["C", 0.5, 1.0, 0.1788], ["C", 0.6667, 0.3333, 0.1788], ["C", 0.8333, 0.6667, 0.1788], ["C", 0.8333, 0.1667, 0.1788], ["Si", 1.0, 0.5, 0.2202], ["Si", 0.1667, 0.8333, 0.2202], ["Si", 0.0, 0.0, 0.2202], ["Si", 0.1667, 0.3333, 0.2202], ["Si", 0.3333, 0.6667, 0.2202], ["Si", 0.3333, 0.1667, 0.2202], ["Si", 0.5, 0.5, 0.2202], ["Si", 0.6667, 0.8333, 0.2202], ["Si", 0.5, 1.0, 0.2202], ["Si", 0.6667, 0.3333, 0.2202], ["Si", 0.8333, 0.6667, 0.2202], ["Si", 0.8333, 0.1667, 0.2202], ["C", 0.1667, 0.6667, 0.234], ["C", 0.3333, 0.0, 0.234], ["C", 0.1667, 0.1667, 0.234], ["C", 0.3333, 0.5, 0.234], ["C", 0.5, 0.8333, 0.234], ["C", 0.5, 0.3333, 0.234], ["C", 0.6667, 0.6667, 0.234], ["C", 0.8333, 0.0, 0.234], ["C", 0.6667, 0.1667, 0.234], ["C", 0.8333, 0.5, 0.234], ["C", 0.0, 0.8333, 0.234], ["C", 0.0, 0.3333, 0.234], ["H", 0.1667, 0.6667, 0.2574], ["H", 0.3333, 0.0, 0.2574], ["H", 0.1667, 0.1667, 0.2574], ["H", 0.3333, 0.5, 0.2574], ["H", 0.5, 0.8333, 0.2574], ["H", 0.5, 0.3333, 0.2574], ["H", 0.6667, 0.6667, 0.2574], ["H", 0.8333, 0.0, 0.2574], ["H", 0.6667, 0.1667, 0.2574], ["H", 0.8333, 0.5, 0.2574], ["H", 0.0, 0.8333, 0.2574], ["H", 0.0, 0.3333, 0.2574], ["N", 0.0237, 0.081, 0.846], ["Mg", 0.2863, 0.1272, 0.7487], ["N", 0.8053, 0.171, 0.6397], ["Mg", 0.3406, 0.6545, 0.8873], ["O", 0.3085, 0.2081, 0.82], ["O", 0.9982, 0.157, 0.6832], ["N", 0.8277, 0.6632, 0.6386], ["Mg", 0.6078, 0.6531, 0.8316], ["Mg", 0.1511, 0.459, 0.8333], ["Mg", 0.4874, 0.9059, 0.8371], ["O", 0.6747, 0.97, 0.7536], ["Mg", 0.0195, 0.6635, 0.9413], ["Si", 0.858, 0.38, 0.8233], ["Mg", 0.6136, 0.6336, 0.7669], ["O", 0.3989, 0.0718, 0.7742], ["Mg", 0.6703, 0.5269, 0.9416], ["Mg", 0.9753, 0.9216, 0.7661], ["Mg", 0.3337, 0.8391, 0.9384], ["Mg", 0.7789, 0.6333, 0.878], ["N", 0.899, 0.5301, 0.7467], ["O", 0.8008, 0.7684, 0.7442], ["Mg", 0.5032, 0.8416, 0.6617], ["N", 0.9812, 0.3098, 0.9126], ["O", 0.7366, 0.0472, 0.8684], ["Mg", 0.9843, 0.1647, 0.9435], ["Mg", 0.6675, 0.8277, 0.726], ["Mg", 0.6097, 0.1434, 0.7756], ["O", 0.4931, 0.6338, 0.7348], ["Si", 0.6879, 0.9231, 0.7867], ["O", 0.7249, 0.715, 0.9167], ["Mg", 0.0091, 0.834, 0.6543], ["N", 0.5076, 0.0065, 0.6357], ["O", 0.7029, 0.3119, 0.8041], ["O", 0.9579, 0.3113, 0.7454], ["Mg", 0.3539, 0.6653, 0.7864], ["O", 0.1662, 0.3212, 0.9631], ["Si", 0.5339, 0.2348, 0.94], ["O", 0.0565, 0.8899, 0.8044], ["O", 0.9693, 0.9772, 0.9629], ["Si", 0.3275, 0.4956, 0.651], ["O", 0.3319, 0.1738, 0.6366], ["Mg", 0.6454, 0.0024, 0.9389], ["Mg", 0.8287, 0.0899, 0.8307], ["Mg", 0.6551, 0.8538, 0.8869], ["Si", 0.9468, 0.9214, 0.8256], ["Si", 0.1692, 0.8513, 0.7028], ["Mg", 0.2815, 0.8642, 0.7655], ["Mg", 0.0206, 0.1963, 0.7238], ["N", 0.6761, 0.3484, 0.9617], ["Mg", 0.1217, 0.7276, 0.8277], ["N", 0.4657, 0.0835, 0.8522], ["O", 0.669, 0.843, 0.6848], ["O", 0.8398, 0.9802, 0.9194], ["O", 0.5879, 0.4941, 0.8587], ["O", 0.8976, 0.3911, 0.6934], ["Mg", 0.1529, 0.1444, 0.6619], ["O", 0.007, 0.7178, 0.6901], ["O", 0.8432, 0.6982, 0.9625], ["O", 0.8255, 0.7829, 0.8453], ["O", 0.9943, 0.9992, 0.6356], ["Si", 0.8654, 0.3807, 0.7292], ["Mg", 0.4558, 0.4698, 0.7107], ["Mg", 0.9312, 0.1364, 0.886], ["Mg", 0.6531, 0.1752, 0.8759], ["O", 0.5054, 0.7409, 0.8559], ["Mg", 0.3128, 0.0232, 0.8156], ["O", 0.1751, 0.987, 0.6821], ["O", 0.25, 0.6807, 0.7526], ["O", 0.3483, 0.4995, 0.9126], ["O", 0.3279, 0.6614, 0.9645], ["O", 0.6583, 0.8336, 0.6331], ["O", 0.1781, 0.3494, 0.6354], ["O", 0.9284, 0.6201, 0.9006], ["O", 0.2804, 0.1673, 0.8768], ["O", 0.3134, 0.818, 0.807], ["Mg", 0.0636, 0.2563, 0.7848], ["O", 0.681, 0.8365, 0.9641], ["O", 0.8187, 0.1531, 0.9651], ["Mg", 0.4152, 0.4022, 0.8838], ["O", 0.6703, 0.3244, 0.633], ["O", 0.3767, 0.1789, 0.9612], ["N", 0.3004, 0.8144, 0.6898], ["O", 0.4937, 0.9908, 0.9647], ["O", 0.9433, 0.2858, 0.8174], ["Mg", 0.8421, 0.5126, 0.6654], ["Si", 0.8173, 0.8451, 0.943], ["Mg", 0.9866, 0.3221, 0.664], ["O", 0.5058, 0.8252, 0.9158], ["Mg", 0.1713, 0.6748, 0.6579], ["N", 0.9682, 0.5455, 0.81], ["O", 0.1661, 0.8255, 0.9639], ["O", 0.2417, 0.3651, 0.8548], ["Mg", 0.9865, 0.4702, 0.8864], ["N", 0.2995, 0.4923, 0.6863], ["Si", 0.5849, 0.2984, 0.7079], ["Mg", 0.3514, 0.0099, 0.6612], ["O", 0.4286, 0.2719, 0.7216], ["O", 0.6244, 0.5229, 0.7977], ["Si", 0.2052, 0.2011, 0.8473], ["Si", 0.3204, 0.0314, 0.8742], ["Si", 0.6438, 0.1657, 0.6499], ["O", 0.298, 0.9513, 0.9053], ["Mg", 0.8429, 0.6406, 0.7207], ["N", 0.5087, 0.5177, 0.9641], ["Mg", 0.3515, 0.3556, 0.9429], ["Mg", 0.4871, 0.6639, 0.941], ["Mg", 0.6636, 0.6765, 0.6581], ["O", 0.1844, 0.6574, 0.9168], ["O", 0.1044, 0.1377, 0.7544], ["O", 0.007, 0.5034, 0.6377], ["Mg", 0.1377, 0.7597, 0.8877], ["O", 0.9969, 0.4931, 0.9637], ["O", 0.8166, 0.3595, 0.8581], ["O", 0.5664, 0.7507, 0.7933], ["O", 0.5053, 0.3402, 0.9177], ["O", 0.1612, 0.6106, 0.8601], ["Mg", 0.799, 0.5194, 0.7853], ["N", 0.8549, 0.9626, 0.7982], ["O", 0.1636, 0.9025, 0.7364], ["Mg", 0.5198, 0.346, 0.6549], ["O", 0.6812, 0.2658, 0.7329], ["N", 0.5555, 0.1821, 0.6795], ["O", 0.3284, 0.6475, 0.6353], ["Mg", 0.3252, 0.654, 0.7169], ["O", 0.6154, 0.166, 0.9195], ["O", 0.1739, 0.8336, 0.6341], ["N", 0.4793, 0.5013, 0.6374], ["O", 0.1819, 0.8986, 0.855], ["O", 0.2021, 0.4647, 0.792], ["Mg", 0.1649, 0.4833, 0.9366], ["Mg", 0.0659, 0.5292, 0.771], ["Mg", 0.8342, 0.318, 0.9416], ["O", 0.6412, 0.0204, 0.8069], ["Mg", 0.8246, 0.0021, 0.6596], ["Mg", 0.5415, 0.3467, 0.8255], ["N", 0.6549, 0.4747, 0.6932]]}, "definitions": "The barrier for holes is the channel's valence edge less the insulator's, and that for electrons is the insulator's conduction edge less the channel's. By our own rule, the glass's valence edge passes over one filled level for every 20 anions, which in oxides usually puts it 0.2 to 0.7 eV under the highest, and with nitrogen can put it further. Its conduction edge passes over up to as many empty levels that are spread over fewer than ten atoms.", "run_times": ["r²SCAN and HSE06 on the channel's crystal (8 atoms): 8 s on 16 vCPUs (Intel Xeon).", "melt, quench and vibrations of the glass with PET-MAD, 6 runs (134 atoms): 1,095 to 1,670 s each on 4 vCPUs (Intel Xeon).", "r²SCAN relaxation of the glass in the DFT code, 6 runs (134 atoms): 159 to 777 s each on 16 vCPUs (AMD EPYC, Intel Xeon).", "levels of the glass in the DFT code, once with HSE06 and twice with dielectric-dependent PBE0, 6 runs (134 atoms): 255 to 763 s each on 16 vCPUs (AMD EPYC, Intel Xeon).", "melt and quench of the insulator on the channel with PET-MAD, 10 runs (304 atoms): 1,289 to 2,109 s each on 16 vCPUs (AMD EPYC).", "r²SCAN relaxation of the stack in the DFT code, 10 runs (400 atoms): 158 to 415 s each on 16 vCPUs (AMD EPYC, Intel Xeon)."]}